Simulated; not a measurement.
{"formula": "TlCa2PuCl8", "space_group": "P2/m", "property": "relaxed structure and formation energy", "method": {"name": "r²SCAN+U (U = 1 eV on Pu)", "program": "dft", "known_error": "On 18 oxides and halides of Np and Pu in our tests, each left out of the fit of its elements' energies, it missed measured formation enthalpies by 0.04 eV per atom on average, but, partly against estimated enthalpies, it put some halides 0.05 to 0.27 too low."}, "notes": ["A learned potential took the relaxation's first steps, and DFT finished it. No distortion of lower symmetry was looked for, except any that an order of spins or orbitals brings, so the crystal may be unstable against one.", "The values with spin–orbit coupling rest on a further run, with no atom moved and the spins started along c. All the others leave it out.", "The hull is built from a list of measured and predicted phases of these elements, in the same method. Most of those were relaxed by a learned potential and then loosely by DFT, which in a few left the potential's cell as it was.", "The energies of the metals with a U, and of O₂, F₂ and Cl₂, each have a shift that is fitted to measured formation enthalpies.", "The density takes Pu's mass number as 244.", "A label such as Cl1 counts that element's sites, in the structure's order.", "The formation energy is relative to hcp Tl, fcc Ca, Pu's fitted energy and Cl₂'s fitted energy.", "Our list of phases has no other structure of this formula, so none was compared.", "The moments on plutonium are the spins alone, without the orbital moment, which opposes the spin and is usually as large or larger. The real moments on plutonium, and their order, may be quite different, or they may vanish. With five 5f electrons plutonium's real moment is about 1 μB at most, and with six it is zero, so a larger spin here doesn't mean a larger real moment.", "Plutonium has no stable isotope, so this crystal is radioactive.", "The formation energy isn't corrected for spin–orbit coupling.", "In our tests on NpO₂ and PuO₂, the gap in r²SCAN+U was 0.9 to 1.4 eV too narrow (against the measured gaps in McCleskey et al., J. Appl. Phys. 113, 013515, 2013).", "With spin–orbit coupling a gap in r²SCAN+U is usually too narrow, so it needn't be nearer the real one than the gap without.", "r²SCAN+U can choose the wrong magnetic order, or give one to a crystal that really has none."], "caution": "Some of these results are doubtful; see the notes after them.", "values": {"formation_energy_eV_per_atom": -2.336, "energy_above_hull_meV_per_atom": 58, "band_gap_eV": 1.91, "gap_is_direct": false, "least_direct_gap_eV": 1.92, "density_g_per_cm3": 3.65, "volume_Å3_per_atom": 30.83, "magnetic_order": "ferromagnetic", "kind_of_order_is_decided_in_this_method": false, "net_moment_μB_per_formula_unit": 5.0, "band_gap_with_spin_orbit_eV": 1.78, "dimensions_of_bonding": 3, "is_polar": false, "nearest_neighbours_Å": {"Ca–Cl": 2.71, "Pu–Cl": 2.71, "Tl–Cl": 3.06}, "neighbours": {"Tl": "6 Cl (2 at 3.06 and 4 at 3.13 Å) [TlCl₆ octahedron, angles 78 to 102°]", "Ca": "6 Cl (2 at 2.71, 2 at 2.75 and 2 at 2.88 Å) [CaCl₆ octahedron, angles 77 to 101°]", "Pu": "6 Cl (4 at 2.71 and 2 at 2.83 Å) [PuCl₆ octahedron]", "Cl1": "2 Ca at 2.71 Å (103° apart) and 1 Tl at 3.06 Å", "Cl2": "1 Pu at 2.83 Å and 2 Ca at 2.88 Å", "Cl3": "1 Pu at 2.71 Å, 1 Ca at 2.75 Å and 1 Tl at 3.13 Å"}, "lowest_mixture_of_other_formulas": [{"formula": "CaCl2", "space_group": "Pbcn", "share_of_atoms": 0.5, "formation_energy_eV_per_atom": -2.724, "structure_is_from": "the Materials Project"}, {"formula": "Tl2PuCl5", "space_group": "Pnma", "share_of_atoms": 0.333, "formation_energy_eV_per_atom": -1.865, "structure_is_from": "Alexandria"}, {"formula": "PuCl3", "space_group": "P6_3/m", "share_of_atoms": 0.167, "formation_energy_eV_per_atom": -2.461, "structure_is_from": "the Materials Project"}], "energy_above_that_mixture_meV_per_atom": 58}, "structure": {"cell": {"a": 6.457, "b": 8.625, "c": 6.643, "beta": 90.35}, "sites": [["Tl", "1a", 0, 0, 0], ["Ca", "2l", 0.5, 0.2457, 0.5], ["Pu", "1b", 0, 0.5, 0], ["Cl", "2m", 0.2738, 0, 0.6254], ["Cl", "2n", 0.267, 0.5, 0.6645], ["Cl", "4o", 0.2526, 0.2832, 0.1655]], "relaxed_in": "r²SCAN+U (U = 1 eV on Pu)", "before_relaxation": {"source": "a calculated one from the Alexandria database", "space_group": "P2/m", "cell": {"a": 6.543, "b": 8.69, "c": 6.693, "beta": 90.26}, "sites": [["Tl", "1a", 0, 0, 0], ["Ca", "2l", 0.5, 0.2462, 0.5], ["Pu", "1b", 0, 0.5, 0], ["Cl", "2m", 0.2821, 0, 0.6322], ["Cl", "2n", 0.2723, 0.5, 0.6744], ["Cl", "4o", 0.2436, 0.2855, 0.1726]]}}, "notes_on_the_results": {"notes": ["Through its 6 Cl, Tl shares edges with 2 Pu, and corners with 8 Ca. Through its 6 Cl, Ca shares edges with 2 Ca, and corners with 4 Tl and 4 Pu. Through its 6 Cl, Pu shares edges with 2 Tl, and corners with 8 Ca.", "The magnetic order is undecided, since the lowest states are too close to rank with confidence.", "Occupations of the f shells' natural orbitals, out of 1 for each spin, with U = 1 eV on Pu: Pu, majority 1.00 × 2, 0.99 × 3, 0.07, 0.06 and minority 0.04 × 2, 0.03, 0.02, 0.01 × 2, 0.00. These 5f orbitals are found without spin–orbit coupling, which would mix them, so the real states are combinations of them.", "The electrons with a U may settle in several states, and this is the lowest that a search found in this cell.", "The band gap is indirect, from the zone-boundary point k = (0, 0.5, 0) to the zone-boundary point k = (0.5, 0, 0). Both edges of the gap belong to the majority spin. The least direct gap within one spin lies at a point near k = (0.28, 0.04, 0.11). Here k is in the reciprocal axes of the conventional cell."]}, "run_times": {"relaxation_and_ground_state": ["The learned potential PET-OMat, first guess at the structure, which DFT may not use (12 atoms): 11 s on 4 vCPUs (Intel Xeon).", "r²SCAN+U single point, 15 runs (spin-polarised): from 45 s (12 atoms, 16 k-points, light settings) to 3.7 min (24 atoms, 12 k-points, light settings) on 4 vCPUs (Intel Xeon), summing to 22 min.", "r²SCAN+U single point (24 atoms, 54 k-points, spin-polarised): 2.2 min on 16 vCPUs (Intel Xeon).", "r²SCAN+U search for the lowest filling of the orbitals, 2 runs (12 atoms, 8 k-points, spin-polarised, light settings): 52 to 57 s each on 4 vCPUs (Intel Xeon).", "r²SCAN+U relaxation, 4 runs (spin-polarised): from 40 s (12 atoms, 96 k-points, 2 steps) to 7.5 min (12 atoms, 36 k-points, 14 steps) on 16 vCPUs, summing to 11 min.", "r²SCAN+U relaxation (24 atoms, 54 k-points, spin-polarised, 2 steps): 2.6 min on 32 vCPUs (Intel Xeon).", "r²SCAN+U single point with band energies, 3 runs (12 atoms, spin-polarised): from 11 s (3×3×3 k-mesh, bands at 20 k-points) to 83 s (108 k-points, bands at 91 k-points) on 16 vCPUs, summing to 2.9 min.", "r²SCAN+U+SOC single point with band energies, 2 runs (12 atoms, 3×3×3 k-mesh): 3.2 min (bands at 20 k-points) and 11 min (with a search for the band edges over many further k-points) on 16 vCPUs (Intel Xeon).", "Together these used 11 vCPU-hours."]}}